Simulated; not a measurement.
{"formula": "Gd2NiCuIn", "space_group": "Amm2", "property": "relaxed structure and formation energy", "method": {"name": "r²SCAN", "program": "dft", "known_error": "On alloys and other crystals with few anions or none in our tests, it missed measured formation enthalpies by 0.05 eV per atom and volumes by 1.5% on average. Its competing phases and elements may have used any of our builds. Put on one zero, their energies agreed within 0.13 meV per atom in nine of ten, but about one magnetic run in fifty ended in another state."}, "notes": ["A learned potential took the relaxation's first steps, and DFT finished it. No distortion of lower symmetry was looked for, except any that an order of spins or orbitals brings, so the crystal may be unstable against one.", "The hull is built from a list of measured and predicted phases of these elements, in the same method. Most of those were relaxed by a learned potential and then loosely by DFT, which in a few left the potential's cell as it was.", "In our tests the cohesive energies of 22 transition metals missed by 0.4 eV per atom on average, and a compound carries its elements' errors in proportion.", "The states at the Fermi level are averaged over about 0.1 eV.", "A label such as Gd1 counts that element's sites, in the structure's order.", "Our list of phases has no other structure of this formula, so none was compared.", "r²SCAN can choose the wrong magnetic order in a metal."], "values": {"formation_energy_eV_per_atom": -0.436, "energy_above_hull_meV_per_atom": 0, "cohesive_energy_eV_per_atom": 4.23, "band_gap_eV": 0.0, "states_at_fermi_level_per_eV_per_atom": 0.54, "unenhanced_sommerfeld_coefficient_mJ_per_K2_per_mol_of_atoms": 1.27, "density_g_per_cm3": 8.62, "volume_Å3_per_atom": 21.26, "magnetic_order": "antiferromagnetic", "kind_of_order_is_decided_in_this_method": true, "net_moment_μB_per_formula_unit": 0.0, "dimensions_of_bonding": 3, "is_polar": true, "nearest_neighbours_Å": {"Ni–Cu": 2.44, "Ni–In": 2.83, "Gd–Cu": 2.89, "Gd–Ni": 2.89}, "neighbours": {"Gd1": "4 Ni at 2.89 Å, 2 Cu at 2.99 Å, 4 In at 3.32 Å and 2 Gd at 3.73 Å", "Gd2": "4 Cu at 2.89 Å, 2 Ni at 2.99 Å, 4 In at 3.37 Å and 2 Gd at 3.73 Å", "Ni": "2 Cu at 2.44 Å (110° apart), 1 In at 2.83 Å and 6 Gd (4 at 2.89 and 2 at 2.99 Å)", "Cu": "2 Ni at 2.44 Å (110° apart), 6 Gd (4 at 2.89 and 2 at 2.99 Å) and 1 In at 2.90 Å", "In": "1 Ni at 2.83 Å, 1 Cu at 2.90 Å (Ni–In–Cu 180°) and 8 Gd (4 at 3.32 and 4 at 3.37 Å)"}, "shortest_distances_of_other_pairs_Å": {"Ni–Ni": 3.73, "Cu–Cu": 3.73, "In–In": 3.73}, "lowest_mixture_of_other_formulas": [{"formula": "Gd2Cu2In", "space_group": "P4/mbm", "share_of_atoms": 0.5, "formation_energy_eV_per_atom": -0.387, "structure_is_by_analogy": true}, {"formula": "Gd2Ni2In", "space_group": "Cmmm", "share_of_atoms": 0.5, "formation_energy_eV_per_atom": -0.482, "structure_is_from": "the Materials Project"}], "energy_above_that_mixture_meV_per_atom": -1}, "structure": {"cell": {"a": 3.725, "b": 4.002, "c": 14.26}, "sites": [["Gd", "2a", 0, 0, 0], ["Gd", "2a", 0, 0, 0.2704], ["Ni", "2b", 0.5, 0, 0.4345], ["Cu", "2b", 0.5, 0, 0.836], ["In", "2b", 0.5, 0, 0.6326]], "relaxed_in": "r²SCAN", "before_relaxation": {"source": "a calculated one from the Open Quantum Materials Database", "space_group": "Amm2", "cell": {"a": 3.649, "b": 4.131, "c": 14.269}, "sites": [["Gd", "2a", 0, 0, 0], ["Gd", "2a", 0, 0, 0.2721], ["Ni", "2b", 0.5, 0, 0.4328], ["Cu", "2b", 0.5, 0, 0.836], ["In", "2b", 0.5, 0, 0.633]]}}, "notes_on_the_results": {"notes": ["The formation energy is relative to ferromagnetic hcp Gd, ferromagnetic fcc Ni, fcc Cu and tetragonal In."]}, "run_times": {"relaxation_and_ground_state": ["The learned potential PET-OMat, first guess at the structure, which DFT may not use (5 atoms): 10 s on 4 vCPUs (Intel Xeon).", "r²SCAN single point, 10 runs (spin-polarised): from 21 s (5 atoms, 120 k-points) to 2.1 min (5 atoms, 864 k-points) on 4 vCPUs (Intel Xeon), summing to 9.1 min.", "r²SCAN single point, 9 runs (10 atoms, spin-polarised): from 14 s (240 k-points, light settings) to 60 s (432 k-points) on 16 vCPUs (Intel Xeon), summing to 4.5 min.", "r²SCAN relaxation, 3 runs (spin-polarised): from 28 s (5 atoms, 384 k-points, 7 steps) to 53 s (10 atoms, 192 k-points, 5 steps) on 16 vCPUs (Intel Xeon), summing to 2.0 min.", "r²SCAN single point with band energies (10 atoms, 432 k-points, bands at 171 k-points, spin-polarised): 78 s on 16 vCPUs (Intel Xeon).", "Together these used 2.7 vCPU-hours."]}}